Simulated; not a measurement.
{"formula": "C13H8AgF3N4O3S2", "space_group": "P-1", "property": "relaxed structure and formation energy", "method": {"name": "r²SCAN+rVV10", "program": "dft", "known_error": "On molecular and organic crystals with hydrogen in our tests, none with a Hubbard U, it put 14 formation energies 0.1 eV per atom below their measured enthalpies, and made volumes 5% too small, on average. Its competing phases and elements may have used any of our builds. Put on one zero, their energies agreed within 0.13 meV per atom in nine of ten, but about one magnetic run in fifty ended in another state."}, "notes": ["The hull is built from a list of measured and predicted phases of these elements, in the same method. Most of those were relaxed by a learned potential and then loosely by DFT, which in a few left the potential's cell as it was.", "In our tests the cohesive energies of 22 transition metals missed by 0.4 eV per atom on average, and a compound carries its elements' errors in proportion.", "The formation energy leaves out zero-point energy, which matters with so much hydrogen.", "An organic compound can lie far above the hull and still keep, since its bonds change only over high barriers.", "The groups are judged by their atoms' distances, and leave out bonds to metals.", "A label such as Ag1 counts that element's sites, in the structure's order.", "The formation energy is relative to fcc Ag, graphite, O₂ molecules, N₂ molecules, H₂ molecules, orthorhombic S₈ and F₂ molecules.", "Our list of phases has no other structure of this formula, so none was compared.", "r²SCAN+rVV10 puts Cu's and Ag's filled d levels too high, so such a compound's gap is typically 0.6 to 1.1 eV too narrow, and can close."], "values": {"formation_energy_eV_per_atom": -0.307, "energy_above_hull_meV_per_atom": 316, "cohesive_energy_eV_per_atom": 4.97, "band_gap_eV": 1.74, "gap_is_direct": true, "least_direct_gap_eV": 1.74, "density_g_per_cm3": 2.2, "volume_Å3_per_atom": 11.02, "magnetic_order": "none", "covalent_groups_of_non_metals_per_formula_unit": {"C12H8N4S": 1, "CF3O3S": 1}, "dimensions_of_bonding": 1, "is_polar": false, "nearest_neighbours_Å": {"C–H": 1.08, "C–N": 1.31, "C–F": 1.34, "C–C": 1.38, "O–S": 1.45, "C–S": 1.72, "Ag–N": 2.13}, "neighbours": {"Ag1 and Ag2": "2 N at 2.13 to 2.16 Å (180° apart) and 2 O at 2.70 to 2.82 Å [AgN₂O₂, flat, with angles of 89, 91 and 180°; more O from 3.18 Å]", "C1 and C2": "1 N at 1.31 to 1.32 Å, 1 C at 1.45 to 1.46 Å (N–C–C 125°) and 1 S at 1.72 to 1.73 Å", "C3": "3 F at 1.34 Å and 1 S at 1.86 Å", "C4, C7, C11 and C12": "1 H at 1.08 to 1.09 Å, 1 N at 1.34 to 1.35 Å and 1 C at 1.38 to 1.39 Å (N–C–C 123°)", "C5 and C8": "3 C at 1.40 to 1.46 Å", "C6, C9, C10 and C13": "1 H at 1.08 Å and 2 C at 1.38 to 1.40 Å (C–C–C 119°)", "O1 and O3": "1 S at 1.46 Å and 1 Ag at 2.70 to 2.82 Å (S–O–Ag 106 to 172°)", "O2": "1 S at 1.45 Å", "N1 and N2": "1 C at 1.31 to 1.32 Å and 1 N at 1.34 Å (C–N–N 113°)", "N3 and N4": "2 C at 1.34 to 1.35 Å (118° apart) and 1 Ag at 2.13 to 2.16 Å", "H1, H2, H3, H4, H5, H6, H7 and H8": "1 C at 1.08 to 1.09 Å", "S1": "2 C at 1.72 and 1.73 Å (87° apart)", "S2": "3 O (1 at 1.45 and 2 at 1.46 Å) and 1 C at 1.86 Å", "F1, F2 and F3": "1 C at 1.34 Å"}, "shortest_distances_of_other_pairs_Å": {"Ag–C": 2.97}, "lowest_mixture_of_other_formulas": [{"formula": "NH4HF2", "space_group": "Pmna", "share_of_atoms": 0.353, "formation_energy_eV_per_atom": -1.183, "structure_is_from": "the Materials Project"}, {"formula": "C", "share_of_atoms": 0.331}, {"formula": "CO2", "space_group": "Pa-3", "share_of_atoms": 0.11, "formation_energy_eV_per_atom": -1.384, "structure_is_from": "the Materials Project"}, {"formula": "AgS2", "space_group": "Pa-3", "share_of_atoms": 0.088, "formation_energy_eV_per_atom": -0.093, "structure_is_by_analogy": true}, {"formula": "N2", "space_group": "P4_2/mnm", "share_of_atoms": 0.059, "formation_energy_eV_per_atom": -0.047, "structure_is_from": "the Materials Project"}, {"formula": "C3H3O3N3", "space_group": "C2/c", "share_of_atoms": 0.059, "formation_energy_eV_per_atom": -0.711, "structure_is_from": "the Materials Project"}], "energy_above_that_mixture_meV_per_atom": 316}, "structure": {"cell": {"a": 6.378, "b": 10.561, "c": 11.235, "alpha": 83.86, "beta": 90.35, "gamma": 85.07}, "sites": [["Ag", "1a", 0, 0, 0], ["Ag", "1g", 0, 0.5, 0.5], ["C", "2i", 0.0931, 0.2794, 0.0857], ["C", "2i", 0.2196, 0.636, 0.8269], ["C", "2i", 0.2346, 0.091, 0.5802], ["C", "2i", 0.2689, 0.512, 0.2744], ["C", "2i", 0.2981, 0.2181, 0.0592], ["C", "2i", 0.386, 0.2355, 0.9455], ["C", "2i", 0.3903, 0.9148, 0.8767], ["C", "2i", 0.3944, 0.5987, 0.7521], ["C", "2i", 0.3968, 0.6461, 0.6313], ["C", "2i", 0.4144, 0.1408, 0.1493], ["C", "2i", 0.4164, 0.8242, 0.0728], ["C", "2i", 0.4308, 0.3875, 0.4361], ["C", "2i", 0.4345, 0.4829, 0.2004], ["O", "2i", 0.0283, 0.1186, 0.7767], ["O", "2i", 0.1322, 0.7777, 0.4111], ["O", "2i", 0.1747, 0.3068, 0.6739], ["N", "2i", 0.0318, 0.6476, 0.9917], ["N", "2i", 0.2083, 0.6, 0.9422], ["N", "2i", 0.2652, 0.4645, 0.3903], ["N", "2i", 0.3053, 0.8984, 0.9856], ["H", "2i", 0.1321, 0.5734, 0.2401], ["H", "2i", 0.27, 0.7096, 0.5879], ["H", "2i", 0.3011, 0.2926, 0.8719], ["H", "2i", 0.2963, 0.9761, 0.8099], ["H", "2i", 0.3426, 0.8135, 0.1596], ["H", "2i", 0.3551, 0.1221, 0.2391], ["H", "2i", 0.4264, 0.5208, 0.1069], ["H", "2i", 0.423, 0.3513, 0.5297], ["S", "2i", 0.0057, 0.7358, 0.7711], ["S", "2i", 0.0551, 0.1967, 0.6638], ["F", "2i", 0.1733, 0.9726, 0.588], ["F", "2i", 0.2393, 0.1356, 0.4641], ["F", "2i", 0.4319, 0.0837, 0.6242]], "relaxed_in": "r²SCAN+rVV10", "before_relaxation": {"source": "a measured one from the Crystallography Open Database", "space_group": "P-1", "cell": {"a": 6.437, "b": 11.095, "c": 11.422, "alpha": 81.59, "beta": 88.92, "gamma": 83.27}, "sites": [["Ag", "1a", 0, 0, 0], ["Ag", "1g", 0, 0.5, 0.5], ["C", "2i", 0.0939, 0.2799, 0.0856], ["C", "2i", 0.2186, 0.638, 0.8287], ["C", "2i", 0.2325, 0.0969, 0.5807], ["C", "2i", 0.2688, 0.5067, 0.2729], ["C", "2i", 0.2994, 0.2178, 0.0589], ["C", "2i", 0.3875, 0.2351, 0.9469], ["C", "2i", 0.3923, 0.9143, 0.8786], ["C", "2i", 0.3955, 0.6011, 0.753], ["C", "2i", 0.3964, 0.6453, 0.6335], ["C", "2i", 0.4133, 0.1415, 0.1474], ["C", "2i", 0.4159, 0.8248, 0.0711], ["C", "2i", 0.4336, 0.3882, 0.4337], ["C", "2i", 0.4341, 0.4776, 0.1994], ["O", "2i", 0.0282, 0.1199, 0.7729], ["O", "2i", 0.1288, 0.7761, 0.4099], ["O", "2i", 0.165, 0.2991, 0.6704], ["N", "2i", 0.0277, 0.6485, 0.9917], ["N", "2i", 0.209, 0.6019, 0.9417], ["N", "2i", 0.2661, 0.463, 0.3886], ["N", "2i", 0.3054, 0.8989, 0.986], ["H", "2i", 0.1542, 0.559, 0.2406], ["H", "2i", 0.2831, 0.6972, 0.599], ["H", "2i", 0.3159, 0.2859, 0.885], ["H", "2i", 0.3175, 0.9655, 0.8182], ["H", "2i", 0.3577, 0.8127, 0.1465], ["H", "2i", 0.3594, 0.1281, 0.2237], ["H", "2i", 0.4311, 0.5101, 0.1196], ["H", "2i", 0.4344, 0.3578, 0.514], ["S", "2i", 0.0055, 0.7357, 0.773], ["S", "2i", 0.0523, 0.1951, 0.6624], ["F", "2i", 0.1789, 0.9852, 0.5889], ["F", "2i", 0.2402, 0.1435, 0.4671], ["F", "2i", 0.4238, 0.0864, 0.6234]]}}, "measured": ["Measured at an unlisted temperature: a = 6.437 Å, b = 11.095 Å, c = 11.422 Å, α = 81.59°, β = 88.92° and γ = 83.27° (Huang et al., Crystal Growth & Design, 2004; COD 4505276). The relaxed volume is 6.5% smaller. In the measured cell, the relaxed fractional coordinates put every atom but H within 0.15 Å of its measured place, and every H within 0.21 Å. A measured place of H is often rough, above all where it was found with X-rays, which hardly see H and put it too near the atom that it is bonded to."], "notes_on_the_results": {"notes": ["DFT reaches this structure both by itself and after a learned potential has taken the relaxation's first steps. No distortion of lower symmetry was looked for, except any that an order of spins or orbitals brings, so the crystal may be unstable against one.", "Its volume ends 6% smaller than in the measured structure from which it began. The calculation leaves out thermal and zero-point expansion.", "Through its 2 O and 2 N, each Ag shares corners with 2 S. Through its 3 O, S2 shares corners with 2 Ag. That count leaves out C and F.", "The strongest bonds, judged by their lengths, form chains and separate CF₃SO₃ groups, and the shortest contact between those is O–H at 2.18 Å. Between atoms other than H it is Ag–O at 2.70 Å.", "No moments survive from a start with parallel spins.", "The band gap is direct, at the zone-boundary point k = (0, 0.5, 0.5). The valence bands are as high at Γ, to within 0.01 eV. Here k is in the reciprocal axes of the conventional cell."]}, "run_times": {"relaxation_and_ground_state": ["The learned potential PET-MAD, first guess at the structure, which DFT may not use (68 atoms): 82 s on 4 vCPUs (AMD EPYC).", "r²SCAN+rVV10 single point, 2 runs (68 atoms, 12 k-points, spin-polarised): 19 to 21 s each on 16 vCPUs (AMD EPYC).", "r²SCAN+rVV10 relaxation, 5 runs (68 atoms): from 14 s (12 k-points, 2 steps) to 52 s (12 k-points, 14 steps) on 16 vCPUs (AMD EPYC), summing to 2.5 min.", "r²SCAN+rVV10 single point with band energies, 2 runs (68 atoms, 12 k-points): 20 s (bands at 22 k-points) and 36 s (bands at 61 k-points) on 16 vCPUs (AMD EPYC).", "Together these used 71 vCPU-minutes."]}}